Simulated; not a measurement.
{"formula": "BaAu2SnS4", "space_group": "C222_1", "property": "infrared spectrum", "method": {"name": "r²SCAN+rVV10, from the harmonic vibrations at Γ and the Born charges, with the response to a field in r²SCAN", "program": "dft", "known_error": "In our tests of r²SCAN on 200 measured infrared and Raman lines of 41 crystals, half of the frequencies were within 1.6% and nine in ten within 7%, soft ones worst, but no intensity was compared with a measurement."}, "notes": ["By symmetry, the optical modes are 11A, seen in Raman spectra alone; and 12B1 + 11B2 + 11B3, seen in both Raman and infrared spectra.", "Only a few kinds of bond are examined in naming a mode's motion, so it may also stretch others.", "The lines are at their harmonic, transverse frequencies. Stability away from Γ wasn't calculated. Intensities are areas, averaged over directions and for a mole of the formula as it's written. A relative one has the largest as 100, and is null where symmetry forbids the line. Brackets give the direction of the field that is absorbed. Only the main shares of the kinetic energy are given.", "The values leave out spin–orbit coupling."], "caution": "Some of these results are doubtful; see the notes after them.", "values": {"infrared_active_lines": 34, "strongest_line_cm-1": 321, "its_intensity_km_per_mol": 250, "total_intensity_km_per_mol": 1525, "highest_polar_longitudinal_frequency_cm-1": 353, "lines": [{"frequency_cm-1": 30, "symmetry": "B1 (∥ c)", "relative_intensity": 2, "raman_active": true, "kinetic_energy": "Au 73%"}, {"frequency_cm-1": 42, "symmetry": "A", "relative_intensity": null, "raman_active": true, "kinetic_energy": "Au 60%, S 21%, Sn 17%"}, {"frequency_cm-1": 43, "symmetry": "B3 (∥ a)", "relative_intensity": 7, "raman_active": true, "kinetic_energy": "Ba 62%, Au 22%"}, {"frequency_cm-1": 47, "symmetry": "B2 (∥ b)", "relative_intensity": 0, "raman_active": true, "kinetic_energy": "Au 92%"}, {"frequency_cm-1": 51, "symmetry": "B1 (∥ c)", "relative_intensity": 0, "raman_active": true, "kinetic_energy": "Ba 85%"}, {"frequency_cm-1": 52, "symmetry": "A", "relative_intensity": null, "raman_active": true, "kinetic_energy": "Au 68%, Ba 24%"}, {"frequency_cm-1": 58, "symmetry": "B3 (∥ a)", "relative_intensity": 0, "raman_active": true, "kinetic_energy": "Au 86%"}, {"frequency_cm-1": 59, "symmetry": "B1 (∥ c)", "relative_intensity": 11, "raman_active": true, "kinetic_energy": "Au 43%, Ba 40%"}, {"frequency_cm-1": 64, "symmetry": "B2 (∥ b)", "relative_intensity": 10, "raman_active": true, "kinetic_energy": "Ba 41%, Au 40%"}, {"frequency_cm-1": 67, "symmetry": "A", "relative_intensity": null, "raman_active": true, "kinetic_energy": "Ba 60%, Au 35%"}, {"frequency_cm-1": 71, "symmetry": "B1 (∥ c)", "relative_intensity": 0, "raman_active": true, "kinetic_energy": "Au 48%, Ba 25%, Sn 17%"}, {"frequency_cm-1": 75, "symmetry": "B1 (∥ c)", "relative_intensity": 0, "raman_active": true, "kinetic_energy": "Au 44%, Sn 42%"}, {"frequency_cm-1": 76, "symmetry": "B2 (∥ b)", "relative_intensity": 3, "raman_active": true, "kinetic_energy": "Sn 55%, Ba 19%, S 17%"}, {"frequency_cm-1": 79, "symmetry": "B3 (∥ a)", "relative_intensity": 0, "raman_active": true, "kinetic_energy": "Au 99%"}, {"frequency_cm-1": 79, "symmetry": "B2 (∥ b)", "relative_intensity": 2, "raman_active": true, "kinetic_energy": "Au 82%"}, {"frequency_cm-1": 80, "symmetry": "A", "relative_intensity": null, "raman_active": true, "kinetic_energy": "Au 95%"}, {"frequency_cm-1": 89, "symmetry": "B3 (∥ a)", "relative_intensity": 4, "raman_active": true, "kinetic_energy": "Ba 93%"}, {"frequency_cm-1": 97, "symmetry": "B1 (∥ c)", "relative_intensity": 0, "raman_active": true, "kinetic_energy": "Sn 55%, S 23%"}, {"frequency_cm-1": 99, "symmetry": "B2 (∥ b)", "relative_intensity": 3, "raman_active": true, "kinetic_energy": "Sn 59%, S 19%"}, {"frequency_cm-1": 122, "symmetry": "A", "relative_intensity": null, "raman_active": true, "kinetic_energy": "Sn 64%, Au 21%"}, {"frequency_cm-1": 125, "symmetry": "B3 (∥ a)", "relative_intensity": 10, "raman_active": true, "kinetic_energy": "Sn 64%, Au 19%, S 16%"}, {"frequency_cm-1": 152, "symmetry": "B3 (∥ a)", "relative_intensity": 25, "raman_active": true, "kinetic_energy": "S 88%"}, {"frequency_cm-1": 154, "symmetry": "A", "relative_intensity": null, "raman_active": true, "kinetic_energy": "S 93%"}, {"frequency_cm-1": 156, "symmetry": "B1 (∥ c)", "relative_intensity": 14, "raman_active": true, "kinetic_energy": "S 84%"}, {"frequency_cm-1": 160, "symmetry": "B2 (∥ b)", "relative_intensity": 21, "raman_active": true, "kinetic_energy": "S 94%"}, {"frequency_cm-1": 177, "symmetry": "B3 (∥ a)", "relative_intensity": 4, "raman_active": true, "kinetic_energy": "S 95%"}, {"frequency_cm-1": 183, "symmetry": "A", "relative_intensity": null, "raman_active": true, "kinetic_energy": "S 95%"}, {"frequency_cm-1": 186, "symmetry": "B1 (∥ c)", "relative_intensity": 60, "raman_active": true, "kinetic_energy": "S 88%"}, {"frequency_cm-1": 195, "symmetry": "B2 (∥ b)", "relative_intensity": 50, "raman_active": true, "kinetic_energy": "S 93%"}, {"frequency_cm-1": 297, "symmetry": "A", "relative_intensity": null, "raman_active": true, "kinetic_energy": "S 99%"}, {"frequency_cm-1": 300, "symmetry": "B1 (∥ c)", "relative_intensity": 2, "raman_active": true, "kinetic_energy": "S 94%", "motion": "stretches Au–S"}, {"frequency_cm-1": 301, "symmetry": "B3 (∥ a)", "relative_intensity": 4, "raman_active": true, "kinetic_energy": "S 99%", "motion": "stretches Sn–S"}, {"frequency_cm-1": 301, "symmetry": "B2 (∥ b)", "relative_intensity": 52, "raman_active": true, "kinetic_energy": "S 87%", "motion": "stretches Au–S"}, {"frequency_cm-1": 303, "symmetry": "B1 (∥ c)", "relative_intensity": 62, "raman_active": true, "kinetic_energy": "S 76%", "motion": "stretches Au–S"}, {"frequency_cm-1": 307, "symmetry": "B3 (∥ a)", "relative_intensity": 24, "raman_active": true, "kinetic_energy": "S 94%", "motion": "stretches Au–S"}, {"frequency_cm-1": 309, "symmetry": "A", "relative_intensity": null, "raman_active": true, "kinetic_energy": "S 90%", "motion": "stretches Au–S"}, {"frequency_cm-1": 321, "symmetry": "B3 (∥ a)", "relative_intensity": 100, "raman_active": true, "kinetic_energy": "S 85%", "motion": "stretches Au–S"}, {"frequency_cm-1": 324, "symmetry": "B2 (∥ b)", "relative_intensity": 22, "raman_active": true, "kinetic_energy": "S 81%, Sn 17%", "motion": "stretches Sn–S"}, {"frequency_cm-1": 331, "symmetry": "B3 (∥ a)", "relative_intensity": 83, "raman_active": true, "kinetic_energy": "S 83%, Sn 16%", "motion": "stretches Sn–S"}, {"frequency_cm-1": 332, "symmetry": "B1 (∥ c)", "relative_intensity": 8, "raman_active": true, "kinetic_energy": "S 82%", "motion": "stretches Sn–S and Au–S"}, {"frequency_cm-1": 336, "symmetry": "A", "relative_intensity": null, "raman_active": true, "kinetic_energy": "S 84%, Sn 16%", "motion": "stretches Sn–S"}, {"frequency_cm-1": 339, "symmetry": "B1 (∥ c)", "relative_intensity": 18, "raman_active": true, "kinetic_energy": "S 83%, Sn 16%", "motion": "stretches Sn–S"}, {"frequency_cm-1": 341, "symmetry": "B2 (∥ b)", "relative_intensity": 6, "raman_active": true, "kinetic_energy": "S 82%", "motion": "stretches Au–S and Sn–S"}, {"frequency_cm-1": 348, "symmetry": "A", "relative_intensity": null, "raman_active": true, "kinetic_energy": "S 92%", "motion": "stretches Au–S"}, {"frequency_cm-1": 352, "symmetry": "B2 (∥ b)", "relative_intensity": 4, "raman_active": true, "kinetic_energy": "S 87%", "motion": "stretches Sn–S and Au–S"}]}, "structure": {"cell": {"a": 6.709, "b": 10.991, "c": 10.955}, "sites": [["Ba", "4b", 0, 0.2201, 0.25], ["Au", "8c", 0.003, 0.0932, 0.5971], ["Sn", "4a", 0.499, 0, 0], ["S", "8c", 0.2152, 0.3222, 0.0055], ["S", "8c", 0.2137, 0.4885, 0.3202]], "relaxed_in": "r²SCAN+rVV10", "starting_structure": "a calculated one from the Open Quantum Materials Database"}, "ground_state": {"method": "r²SCAN+rVV10", "program": "dft", "energy_above_hull_meV_per_atom": 0, "magnetic_order": "none"}, "notes_on_the_results": {"notes": ["The second strongest line, at 331 cm⁻¹, is 83% as strong as the strongest, so a small error could make them change places.", "The Born charges, as means over directions and each element's atoms, are 2.91 for Ba, 0.29 for Au, 3.20 for Sn and −1.67 for S. A line's dipole needn't follow from the mean Born charges, since their principal values run from 2.29 to 3.28 for Ba, from −0.04 to 0.81 for Au, from 2.27 to 4.12 for Sn and from −2.18 to −1.28 for S.", "The remaining notes are on the crystal's structure and ground state.", "At its size, the gap in r²SCAN+rVV10 is typically 20 to 40% too narrow, by our tests, and can be under half the real one."]}, "run_times": {"this_property": ["r²SCAN+rVV10 finite-difference Γ-point phonons with their ground state (16 atoms, 75 k-points): 3.9 min on 16 vCPUs (AMD EPYC).", "r²SCAN DFPT permittivity and Born charges with their ground state (16 atoms, 75 k-points, further k-points of its own for the field's response): 72 s on 16 vCPUs (AMD EPYC).", "Together these used 81 vCPU-minutes."]}}